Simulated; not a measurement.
{"formula": "Nb2Ru2In", "space_group": "Cmcm", "property": "electric field gradients and quadrupole couplings", "method": {"name": "r²SCAN", "program": "dft", "known_error": "In our tests on 74 crystals, 83 quadrupole couplings of various elements lay typically 10% from the measured ones, and within 25% four times in five, though small ones can be far off."}, "notes": ["The gradients are for atoms at rest. Vzz is the tensor's principal value of largest size. A coupling is the size of eQVzz/h, for the isotope's tabulated quadrupole moment Q (Stone, IAEA, INDC(NDS)-0833, 2021). A site's number counts its element's sites in the structure's order.", "Spin–orbit coupling is left out, which can move the gradients at and beside In. In our tests it moved some heavy elements' by next to nothing, and Bi's in Bi₂Se₃ by over half."], "values": {"sites": {"Nb1": {"Vzz_1e21_V_per_m2": 3.43, "asymmetry": 0.15, "isotope": "93Nb", "quadrupole_coupling_size_MHz": 26.5, "highest_NQR_line_MHz": 4.41}, "Nb2": {"Vzz_1e21_V_per_m2": -6.28, "asymmetry": 0.03, "isotope": "93Nb", "quadrupole_coupling_size_MHz": 48.6, "highest_NQR_line_MHz": 8.1}, "Ru1": {"Vzz_1e21_V_per_m2": 5.99, "asymmetry": 0.27, "isotope": "101Ru", "quadrupole_coupling_size_MHz": 66.6, "highest_NQR_line_MHz": 19.7}, "Ru2": {"Vzz_1e21_V_per_m2": -4.37, "asymmetry": 0.12, "isotope": "101Ru", "quadrupole_coupling_size_MHz": 48.6, "highest_NQR_line_MHz": 14.5}, "In": {"Vzz_1e21_V_per_m2": 7.3, "asymmetry": 0.68, "Vzz_axis": "along a", "isotope": "115In", "quadrupole_coupling_size_MHz": 136, "highest_NQR_line_MHz": 21.9}}}, "structure": {"cell": {"a": 3.214, "b": 22.776, "c": 4.489}, "sites": [["Nb", "4c", 0, 0.0522, 0.25], ["Nb", "4c", 0, 0.2454, 0.25], ["Ru", "4c", 0, 0.457, 0.25], ["Ru", "4c", 0, 0.6448, 0.25], ["In", "4c", 0, 0.8533, 0.25]], "relaxed_in": "r²SCAN", "starting_structure": "a calculated one from the Alexandria database"}, "ground_state": {"method": "r²SCAN", "program": "dft", "energy_above_hull_meV_per_atom": 57, "magnetic_order": "none"}, "notes_on_the_results": {"notes": ["By Löwdin's projections, In's p orbital along the axis of Vzz holds 0.70 electrons, and the two across it 0.85 each on average. These counts move charge from anions to cations, so they compare only between sites with like neighbours, and to about 0.03 electron. So small an imbalance says little about the gradient.", "At Nb1, Nb2, Ru1 and Ru2, a coarser mesh of k-points may change the gradient by up to a quarter, or by 0.04 × 10²¹ V/m² where it is small."]}, "run_times": {"this_property": ["r²SCAN single point with electric field gradients, 2 runs (10 atoms): 30 s (1,120 k-points) and 34 s (2,250 k-points) on 16 vCPUs.", "r²SCAN single point (10 atoms, 540 k-points): 62 s on 4 vCPUs (AMD EPYC).", "Together these used 21 vCPU-minutes."]}}